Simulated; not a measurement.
{"formula": "AcCrPuO6", "space_group": "P-31c", "property": "Bader charges", "method": {"name": "r²SCAN+U (U = 1 eV on Cr and 1 eV on Pu), with Bader's analysis of the density", "program": "our DFT code", "known_error": "In our tests on over 100 crystals, our DFT code's and VASP's mean charges of an element differed by 0.01 e in the median, and by about 0.3 e at most, in perchlorates, where our DFT code's match a calculation with all the electrons."}, "notes": ["A Bader charge is not an oxidation state: in a salt it's usually smaller, and in an alloy it also counts how the atoms share the space.", "Our own script averages the atoms' charges, and gives any maximum of the density on a bond between two like atoms of a non-metal or metalloid to those atoms.", "The values leave out spin–orbit coupling.", "The remaining notes are on the crystal's structure and ground state.", "In our tests on oxides, the gap in r²SCAN with a U missed measured ones by 0.5 eV on average, and was about as often too wide as too narrow.", "With spin–orbit coupling a gap in r²SCAN+U is usually too narrow, so it needn't be nearer the real one than the gap without.", "r²SCAN+U can choose the wrong magnetic order, or give one to a crystal that really has none."], "caution": "The crystal's structure or ground state is in some doubt; see the notes after the results.", "structure": {"cell": {"a": 5.331, "c": 10.867}, "sites": [["Cr", "2c", "1/3", "2/3", 0.25], ["Ac", "2b", 0, 0, 0], ["Pu", "2d", "2/3", "1/3", 0.25], ["O", "12i", 0.0132, 0.3743, 0.147]], "relaxed_in": "r²SCAN+U (U = 1 eV on Cr and 1 eV on Pu)", "starting_structure": "a calculated one from the Alexandria database"}, "values": {"mean_charges_e": {"Cr": 1.9, "Ac": 2.41, "Pu": 2.63, "O": -1.16}, "mean_basin_volumes_Å3": {"Cr": 7.6, "Ac": 22.8, "Pu": 14.1, "O": 14.9}}, "ground_state": {"method": "r²SCAN+U", "program": "our DFT code", "energy_above_hull_meV_per_atom": 179, "magnetic_order": "ferromagnetic", "kind_of_order_is_decided_in_this_method": false}, "notes_on_the_results": {"notes": ["The remaining notes are on the crystal's structure and ground state.", "The ground state's moments on plutonium are the spins alone, without the orbital moments that spin–orbit coupling brings. The real moments on plutonium, and their order, may be quite different, or they may vanish.", "The magnetic order is undecided, since the lowest states are too close to rank with confidence.", "The gap depends on the order: in r²SCAN+U and on the same k-points, another state, with opposed spins and no net moment, has a gap that is 0.07 eV wider."]}, "run_times": {"this_property": ["Our DFT code, r²SCAN+U single point with Bader charges (18 atoms, 192 k-points, spin-polarised): 58 s on 16 vCPUs (Intel Xeon)."]}}